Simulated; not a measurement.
{"formula": "NpV2O6", "space_group": "C2/m", "property": "relaxed structure and formation energy", "method": {"name": "r²SCAN+U (U = 1 eV on V)", "program": "dft", "known_error": "On oxides and halides with a U in our tests, it missed measured formation enthalpies by 0.03 eV per atom and volumes by 1% on average."}, "notes": ["A learned potential took the relaxation's first steps, and DFT finished it. No distortion of lower symmetry was looked for, except any that an order of spins or orbitals brings, so the crystal may be unstable against one.", "The values with spin–orbit coupling rest on a further run, with no atom moved and the spins started along c. All the others leave it out. With Pa to Cm we haven't tested the coupling's effect on the formation energy against measurement, and it can differ much between functionals and between programs.", "The hull is built from a list of measured and predicted phases of these elements, in the same method. Most of those were relaxed by a learned potential and then loosely by DFT, which in a few left the potential's cell as it was.", "The energies of the metals with a U, and of O₂, F₂ and Cl₂, each have a shift that is fitted to measured formation enthalpies.", "A label such as O1 counts that element's sites, in the structure's order.", "The formation energy is relative to α-Np, V's fitted energy and O₂'s fitted energy.", "A partly filled 5f shell has several states in r²SCAN, and a calculation can end in one that is up to 0.1 eV per atom above the lowest, with another gap and another ranking of the magnetic orders. An order of the 5f electrons can distort a crystal far more here than it really does: in our tests it strained a cubic one by 3.5%.", "The moments on neptunium are the spins alone, without the orbital moment, which opposes the spin and is usually as large or larger. The real moments on neptunium, and their order, may be quite different, or they may vanish.", "Neptunium has no stable isotope, so this crystal is radioactive.", "r²SCAN+U can choose the wrong magnetic order, or give one to a crystal that really has none."], "caution": "Some of these results are doubtful; see the notes after them.", "structure": {"cell": {"a": 4.917, "b": 8.902, "c": 4.82, "beta": 91.06}, "sites": [["Np", "2a", 0, 0, 0], ["V", "4h", 0, 0.3378, 0.5], ["O", "4i", 0.3588, 0, 0.7209], ["O", "8j", 0.1875, 0.1783, 0.2807]], "relaxed_in": "r²SCAN+U (U = 1 eV on V)", "before_relaxation": {"source": "a guess, made by putting other elements into another crystal's structure, and relaxing or resizing it with learned potentials", "space_group": "P-31m", "cell": {"a": 4.997, "c": 4.827}, "sites": [["Np", "1a", 0, 0, 0], ["V", "2d", "1/3", "2/3", 0.5], ["O", "6k", 0.3594, 0, 0.2796]]}}, "values": {"formation_energy_eV_per_atom": -2.893, "energy_above_hull_meV_per_atom": 13, "band_gap_eV": 0.7, "gap_is_direct": false, "least_direct_gap_eV": 0.84, "density_g_per_cm3": 6.85, "volume_Å3_per_atom": 11.72, "magnetic_order": "ferromagnetic", "kind_of_order_is_decided_in_this_method": true, "net_moment_μB_per_formula_unit": 5.0, "formation_energy_with_spin_orbit_eV_per_atom": -2.894, "band_gap_with_spin_orbit_eV": 0.68, "dimensions_of_bonding": 3, "is_polar": false, "nearest_neighbours_Å": {"V–O": 1.85, "Np–O": 2.24}, "neighbours": {"Np": "6 O (2 at 2.24 and 4 at 2.27 Å) [NpO₆ octahedron]", "V": "6 O (2 at 1.85, 2 at 1.93 and 2 at 2.01 Å) [VO₆ octahedron, angles 82 to 94°]", "O1": "2 V at 1.93 Å (97° apart) and 1 Np at 2.24 Å", "O2": "2 V at 1.85 and 2.01 Å (98° apart) and 1 Np at 2.27 Å"}, "shortest_distances_of_other_pairs_Å": {"V–V": 2.89, "Np–V": 3.7}, "lowest_mixture_of_other_formulas": [{"formula": "VO2", "space_group": "P2_1/c", "share_of_atoms": 0.667, "formation_energy_eV_per_atom": -2.465, "structure_is_from": "our own calculations"}, {"formula": "NpO2", "space_group": "Fm-3m", "share_of_atoms": 0.333, "formation_energy_eV_per_atom": -3.787, "structure_is_from": "the Materials Project"}], "energy_above_that_mixture_meV_per_atom": 13}, "notes_on_the_results": {"notes": ["The crystal's relaxation began in space group P-31m with 9 atoms in the primitive cell, and didn't keep that symmetry.", "Through its 6 O, Np shares corners with 12 V. Through its 6 O, V shares edges with 3 V, and corners with 6 Np.", "No other structure of this formula was found to lie lower.", "The gap depends on the magnetic order: on the k-points of the final runs in r²SCAN+U, an order with opposed spins at +8.9 meV per Np or V atom has a gap about 0.3 eV wider than the given order's.", "The starting structure's symmetry leaves electrons in a partly filled degenerate level, so strains that split it were tried too, and led to this state.", "Occupations of the d shells' natural orbitals, out of 1 for each spin, with U = 1 eV on V: V, majority 0.96, 0.37, 0.29, 0.26, 0.24 and minority 0.32, 0.28, 0.17, 0.16, 0.10.", "The electrons with a U may settle in several states, and this is the lowest that a search found in this cell. The orbitals with a U have less symmetry than the starting structure, and the atoms were free to follow.", "The band gap is indirect, from a point near k = (0.24, 1, −0.47) to the zone-boundary point k = (0, 1, 0). Both edges of the gap belong to the majority spin. The least direct gap within one spin lies at a point near k = (0.42, 0, 0.12). r²SCAN puts the filled 5f levels of neptunium too high and the empty ones too low, so the real gap may be much wider than r²SCAN's, as it was by 1.5 to 2 eV in our tests of three dioxides. Here k is in the reciprocal axes of the conventional cell."]}, "run_times": {"relaxation_and_ground_state": ["The learned potential PET-OMat, first guess at the structure, which DFT may not use (9 atoms): 8 s on 4 vCPUs (Intel Xeon).", "r²SCAN+U single point, 36 runs: from 14 s (9 atoms, 180 k-points, light settings) to 3.4 min (9 atoms, 192 k-points, spin-polarised, light settings) on 4 vCPUs (Intel Xeon), summing to 36 min.", "r²SCAN+U single point, 37 runs (spin-polarised): from 12 s (18 atoms, 108 k-points, light settings) to 2.0 min (36 atoms, 72 k-points, light settings) on 16 vCPUs, summing to 27 min.", "r²SCAN+U search for the lowest filling of the orbitals, 3 runs (9 atoms, spin-polarised, light settings): from 21 s to 4.4 min (both of those: 3×3×3 k-mesh) on 4 vCPUs (Intel Xeon), summing to 5.4 min.", "r²SCAN+U relaxation, 15 runs (spin-polarised): from 31 s (9 atoms, 252 k-points, 6 steps) to 11 min (36 atoms, 54 k-points, 11 steps) on 16 vCPUs (Intel Xeon), summing to 65 min.", "r²SCAN+U single point with band energies, 2 runs (9 atoms, 360 k-points, spin-polarised): 42 s (bands at 295 k-points) and 46 s (bands at 25 k-points) on 16 vCPUs (Intel Xeon).", "r²SCAN+U single point with band energies (9 atoms, 5×5×5 k-mesh, bands at 19 k-points, spin-polarised): 68 s on 4 vCPUs (Intel Xeon).", "r²SCAN+U+SOC single point with band energies (9 atoms, 5×5×5 k-mesh, bands at 19 k-points): 1.9 min on 16 vCPUs (Intel Xeon).", "Together these used 28 vCPU-hours."]}}